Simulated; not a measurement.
{"film": "amorphous In–Ga–Zn oxide (In:Ga:Zn = 1:4:1)", "defect": "one H in an oxygen vacancy", "method": "Plane-wave PAW DFT in VASP 6.6.1, with the potentials In_d, Ga_d_GW, Zn, O and H, at 450 eV, in a periodic amorphous cell of about 72 metal atoms, made self-consistent at the one k-point (¼, ¼, ¼). Each run begins with a rough one in PBEsol, which in a charged cell gives a BRMIX warning, as it starts from neutral atoms. Every run is a single point at a structure that r²SCAN relaxed in our DFT code, in a cell that a learned potential had quenched. A defect's structure is a minimum from a search about one site. It needn't be the lowest there, nor its charge the stable one. The cell has one defect for about 100 O, and a uniform background cancels any charge. Its O are matched to the perfect film's by the least movement, which also names any vacant site, and a distance from the defect is from the nearest of that site and its H. r²SCAN and LAK are meta-GGAs, and HSE06 is a screened hybrid. A quadrupole coupling, as NMR sees it, is C_Q = eQV_zz/h, where V_zz is the largest principal value in size of the electric field gradient at the nucleus, with the atoms at rest and no spin. η is that tensor's asymmetry, from 0 to 1, and near 1 the sign of C_Q means little. Q is 2.85783 for ²H, −25.58 for ¹⁷O, 772 for ¹¹⁵In, 107 for ⁷¹Ga and 122 for ⁶⁷Zn, in mb (Pyykkö, Mol. Phys. 116, 1328, 2018), the last good to 8%. The cores are frozen, so their polarisation is left out. The atoms described are any H, any hydroxyl's O, the nearest metal to any H on metal and, where electrons are trapped, the nearby metal or pair of metals whose spheres gain most s electrons in r²SCAN. Beside an H, those must also match the metals that hold the electrons in our DFT code. If that leaves no O or no metal, the most changed one is added, which is that within 4 Å whose 1s level the defect moves most, up or down. In, Ga and Zn count as bonded to O within 2.65, 2.35 and 2.5 Å, and to H within 2.45, 2.2 and 2.25, and H to O within 1.3.", "film's_making": "The film is modelled by 8 cubic, periodic and stoichiometric cells of 174 atoms, with no surface and no hydrogen of their own. A learned potential cooled each from a melt, at 10 K/ps from 1,900 to 700 K, at no pressure. r²SCAN relaxed the cells to zero pressure, though a cube keeps a shear stress of about 1 GPa, and aged them: it put a vacancy (neutral, and +2) or a proton at each O, or a hydride beside each metal atom, relaxed, undid that and relaxed again, and kept any form that was over 0.04 eV lower with no O–O or metal–metal bond. A wider search can still find lower ones. A sputtered or ALD film isn't made so, and its structure may differ.", "known_errors": "Against PySCF's r²SCAN with all electrons in 11 small molecules, the gradients at In, Ga and Zn were on average 10 to 12% too small with the usual potentials, and 2 to 4% with semicore ones, which free the next s and p shells. With either they were about 4% too small at O, and 3% too large at H. In four cells of amorphous InGaZnO₄, semicore potentials raised In's by 10%, Ga's by 9% and Zn's by 4%. No value here is corrected for that. In five defects' cells with the usual potentials, a cutoff of 600 eV or four k-points moved an element's in r²SCAN by under 1% on average. No larger cell was tried, and no second code has repeated a film.", "lab_check": "Against seven measured couplings of Zn, Ga and O in crystalline oxides and hydroxides, r²SCAN's median miss was 20%, which misses our bar of 15%, LAK's 20% and HSE06's 18%. r²SCAN's were 20 to 26% too small at three Ga, 43% at the one Zn, and up to 17% too large at three O. With semicore potentials, which we tried afterwards, its median miss was 18%. We found none at In or H, or in a film.", "series": "Quadrupole couplings: single H atoms in oxygen vacancies in amorphous In–Ga–Zn oxide (In:Ga:Zn = 1:4:1)", "cell": {"name": "cell 3, site 129", "atoms_with_no_defect": "In12 Ga48 Zn12 O102", "side_Å": 12.95, "film's_density_g/cm³": 5.53}, "charge": "−1", "hydrogen_is": "H on metal", "metals_about_the_vacant_site_in_the_perfect_film": "InGa3", "atoms_within_4_Å_of_the_defect_or_described_below,_by_their_numbers_in_this_cell,_xyz_in_Å": "the vacant site: -0.44 0.82 -0.30; H 173: 0.00 0.00 0.00; Ga 36: 0.32 0.86 1.29; Ga 16: -1.49 -0.72 -1.00; O 116: -2.14 1.11 -1.29; O 86: -0.56 2.47 1.19; O 172: -0.25 -2.32 -0.77; In 2: 0.95 0.98 -2.40; Ga 59: -2.33 2.47 0.05; O 75: 1.43 2.42 -0.96; O 167: 2.06 -0.60 -1.44; O 88: -2.33 -0.92 0.69; O 117: -0.62 -0.34 -2.74; O 80: 2.18 0.99 1.42; O 156: -0.38 0.06 2.85; O 155: -1.25 3.70 -0.99; Ga 39: 1.50 -2.37 -1.37; Ga 29: -1.59 -1.25 2.40; Ga 31: 0.40 3.85 -0.20; Ga 14: -1.97 1.33 -3.16; O 162: -0.41 2.20 -3.66; Ga 19: 3.48 -0.38 1.33; O 160: -2.84 -1.57 -2.01; Ga 28: 3.18 2.42 -0.34; O 142: 2.65 -1.68 2.45; Ga 43: -4.30 2.10 1.51", "about_this_form": ["Its H is bonded as at charge +1, and metals nearby trap the two further electrons. Except in Ga-rich films with no In, such forms nearly always lie over their site's form at +1 in HSE06, even with the Fermi level at the conduction edge."], "nuclei": [{"nucleus": "²H of atom 173", "is": "an H on metal", "neighbours_(and_how_many_O_each_metal_has)": "Ga at 1.59 Å (3 O), Ga at 1.93 Å (5 O); nearest O at 2.46 and 2.58 Å", "C_Q_MHz": {"r²SCAN": 0.086, "LAK": 0.089, "HSE06": 0.088}, "η": {"r²SCAN": 0.12, "LAK": 0.12, "HSE06": 0.12}}, {"nucleus": "¹⁷O of atom 86", "is": "the most changed O within 4 Å", "neighbours_(and_how_many_O_each_metal_has)": "Ga at 1.84 Å (3 O), Ga at 2.11 Å (4 O), Ga at 2.16 Å (6 O), Ga at 2.19 Å (5 O)", "from_the_defect_Å": 2.23, "in_the_perfect_film": "Ga at 1.87 Å (5 O), Ga at 1.89 Å (4 O), Ga at 1.99 Å (5 O)", "moved_from_there_Å": 1.96, "in_the_perfect_film_in_r²SCAN": {"C_Q_MHz": 6.14, "η": 0.27}, "C_Q_MHz": {"r²SCAN": -2.31, "LAK": -2.23, "HSE06": -2.44}, "η": {"r²SCAN": 0.91, "LAK": 0.86, "HSE06": 0.86}}, {"nucleus": "⁷¹Ga of atom 36", "is": "the nearest metal to an H on metal", "neighbours": "O at 1.84, 1.86 and 1.89 Å; H at 1.59 Å; nearest metal Ga at 3.06 Å", "from_the_defect_Å": 1.59, "in_the_perfect_film": "O at 1.82, 1.86, 1.88 and 1.89 Å; nearest metal Zn at 2.99 Å", "moved_from_there_Å": 0.23, "in_the_perfect_film_in_r²SCAN": {"C_Q_MHz": 21.2, "η": 0.69}, "C_Q_MHz": {"r²SCAN": 8.9, "LAK": 9.0, "HSE06": 8.9}, "η": {"r²SCAN": 0.96, "LAK": 0.93, "HSE06": 0.95}}, {"nucleus": "⁷¹Ga of atom 43", "is": "a metal with a share of the trapped electrons", "neighbours": "O at 1.91, 1.95 and 1.95 Å; nearest metal Ga at 2.48 Å", "from_the_defect_Å": 4.45, "in_the_perfect_film": "O at 1.85, 1.88, 1.89 and 1.89 Å; nearest metal Zn at 3.03 Å", "moved_from_there_Å": 0.26, "s_electrons_gained_in_r²SCAN": 0.14, "in_the_perfect_film_in_r²SCAN": {"C_Q_MHz": 17.0, "η": 0.46}, "C_Q_MHz": {"r²SCAN": -25.9, "LAK": -27.4, "HSE06": -27.1}, "η": {"r²SCAN": 0.52, "LAK": 0.49, "HSE06": 0.51}}, {"nucleus": "⁷¹Ga of atom 59", "is": "a metal with a share of the trapped electrons", "neighbours": "O at 1.92, 1.93, 2.11 and 2.11 Å; nearest metal Ga at 2.48 Å", "from_the_defect_Å": 2.54, "in_the_perfect_film": "O at 1.84, 1.86, 1.87, 1.97 and 2.18 Å; nearest metal Ga at 2.90 Å", "moved_from_there_Å": 0.59, "s_electrons_gained_in_r²SCAN": 0.07, "in_the_perfect_film_in_r²SCAN": {"C_Q_MHz": 16.5, "η": 0.55}, "C_Q_MHz": {"r²SCAN": -28.2, "LAK": -29.7, "HSE06": -29.5}, "η": {"r²SCAN": 0.19, "LAK": 0.19, "HSE06": 0.19}}], "other_atoms_within_4_Å": {"columns": "the atom (and its neighbours), its distance from the defect in Å, C_Q in MHz in the perfect film in r²SCAN, the same here in r²SCAN, LAK and HSE06, and η here in r²SCAN", "rows": ["Ga 16 (5 O and 1 H, was 6 O) 1.93 10.9 -9.3 -9.5 -9.7 0.63", "O 116 (Ga3) 1.99 -3.34 5.14 4.81 5.33 0.58", "O 172 (Ga3) 2.46 4.49 4.73 4.38 4.91 0.39", "In 2 (5 O, was 6 O) 2.52 177 197 195 208 0.55", "O 75 (InGa2) 2.54 4.96 5.80 5.49 5.98 0.29", "O 167 (InGa2) 2.59 5.54 5.57 5.22 5.76 0.54", "O 88 (Ga3) 2.59 5.15 5.20 4.89 5.38 0.20", "O 117 (In2Ga2) 2.70 -2.83 -2.90 -2.63 -3.14 0.87", "O 80 (Ga2Zn, was Ga3Zn) 2.78 3.40 4.23 4.03 4.32 0.65", "O 156 (InGa2) 2.88 5.87 6.21 5.80 6.44 0.57", "O 155 (Ga3) 3.06 4.95 4.40 4.15 4.58 0.33", "Ga 39 (4 O) 3.12 13.3 15.8 15.9 16.3 0.42", "Ga 29 (4 O) 3.14 26.8 22.7 22.6 23.4 0.46", "Ga 31 (5 O, was 4 O) 3.15 16.2 11.9 12.1 12.3 0.64", "Ga 14 (5 O) 3.28 -13.0 12.4 12.5 12.9 0.50", "O 162 (InGa2) 3.63 -6.20 -5.77 -5.45 -5.95 0.89", "Ga 19 (4 O) 3.74 20.9 23.3 23.5 24.1 0.54", "O 160 (InGa2) 3.79 4.28 3.96 3.66 4.12 0.68", "Ga 28 (4 O, was 5 O) 3.96 -17.8 -16.8 -17.0 -17.6 0.65", "O 142 (InGa2) 3.98 5.05 5.05 4.61 5.30 0.26"]}, "run_times": ["r²SCAN ground state, with core levels and field gradients, in VASP, 2 runs (174 atoms): 596 to 761 s each on 16 vCPUs (AMD EPYC).", "LAK ground state, with core levels and field gradients, in VASP (174 atoms): 698 s on 16 vCPUs (Intel Xeon).", "HSE06 ground state, with core levels and field gradients, in VASP (174 atoms): 3,425 s on 16 vCPUs (AMD EPYC)."]}